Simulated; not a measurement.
{"formula": "Ca2Pt2Ag", "space_group": "Immm", "property": "Bader charges", "method": {"name": "r²SCAN, with Bader's analysis of the density", "program": "our DFT code", "known_error": "In our tests on over 100 crystals, our DFT code's and VASP's mean charges of an element differed by 0.01 e in the median, and by about 0.3 e at most, in perchlorates, where our DFT code's match a calculation with all the electrons."}, "notes": ["A Bader charge is not an oxidation state: in a salt it's usually smaller, and in an alloy it also counts how the atoms share the space.", "Our own script averages the atoms' charges, and gives any maximum of the density on a bond between two like atoms of a non-metal or metalloid to those atoms.", "Electrons between the atoms, as in an electride, count as an atom's unless the density has a maximum there.", "The values leave out spin–orbit coupling."], "structure": {"cell": {"a": 4.488, "b": 5.72, "c": 8.403}, "sites": [["Ca", "4i", 0, 0, 0.2989], ["Pt", "4g", 0, 0.271, 0], ["Ag", "2b", 0, 0.5, 0.5]], "relaxed_in": "r²SCAN", "starting_structure": "a calculated one, made by putting other elements into a structure from the Materials Project or the Crystallography Open Database and relaxing it with the learned potential PET-OMat"}, "values": {"mean_charges_e": {"Ca": 1.4, "Pt": -1.23, "Ag": -0.33}, "mean_basin_volumes_Å3": {"Ca": 13.7, "Pt": 28.5, "Ag": 23.5}}, "ground_state": {"method": "r²SCAN", "program": "our DFT code", "energy_above_hull_meV_per_atom": 0, "magnetic_order": "none"}, "run_times": {"this_property": ["Our DFT code, r²SCAN single point with Bader charges (5 atoms, 864 k-points): 18 s on 4 vCPUs (AMD EPYC)."]}}